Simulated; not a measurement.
{"formula": "CsCaBr3", "space_group": "Pm-3m", "property": "Seebeck coefficient against doping and temperature", "of": {"carriers": "electrons"}, "method": {"name": "Boltzmann equation at a constant relaxation time, on HSE06's bands with spin–orbit coupling", "program": "The DFT code and BoltzTraP2 26.3.1", "known_error": "In our only tests with gaps over 1 eV in r²SCAN, on three oxides and TiCoSb, whose gaps reach 2.2 eV, it fell short of all 14 measured coefficients, typically by a third. Our tests had bands that were fitted to HSE06's levels at fewer k-points."}, "notes": ["Each mass is that of one parabolic band with as many electrons and the same conductivity or Seebeck coefficient.", "While one sign of carrier conducts, the coefficient depends on how the relaxation time changes with energy, and not on its length. The second set of values has scattering in proportion to the density of states, which in doped crystals missed measurements by more, nearly always falling short, and sometimes had the wrong sign.", "Doping only moves the Fermi level in the static crystal's bands, which is crude at 10²¹ per cm³. Phonon drag and polarons are left out, and whether the crystal can be so doped or so heated isn't calculated.", "The remaining notes are on the crystal's structure and ground state.", "The gap of a halide in r²SCAN+rVV10 is typically 25 to 35% too narrow, by our tests."], "caution": "Some of these results are doubtful; see the notes after them.", "values": {"net_doping_per_cm3": [1e+18, 1e+19, 1e+20, 1e+21], "seebeck_coefficient_microvolt_per_K": {"300 K": [-354, -168, -50, null], "600 K": [-448, -255, -108, null], "900 K": [-525, -331, -176, -117]}, "seebeck_coefficient_with_scattering_by_density_of_states_microvolt_per_K": {"300 K": [-309, -130, -29, null], "600 K": [-395, -203, -48, null], "900 K": [-446, -251, -76, 14]}, "conductivity_over_relaxation_time_1e18_per_ohm_m_s": {"300 K": [0.082, 0.81, 7.5, null], "600 K": [0.078, 0.78, 7.1, null], "900 K": [0.072, 0.72, 6.5, 45]}, "fermi_level_above_the_conduction_band_bottom_eV": {"300 K": [-0.04, 0.04, 0.22, null], "600 K": [-0.14, -0.01, 0.2, 0.5], "900 K": [-0.26, -0.08, 0.16, 0.47]}, "conductivity_mass_in_electron_masses": {"300 K": [0.34, 0.35, 0.38, null], "600 K": [0.36, 0.36, 0.39, null], "900 K": [0.39, 0.39, 0.43, 0.63]}, "seebeck_mass_in_electron_masses": {"300 K": [0.34, 0.34, 0.36, null], "600 K": [0.35, 0.35, 0.42, null], "900 K": [0.42, 0.43, 0.56, 1.4]}, "highest_power_factor_over_relaxation_time_1e10_W_per_m_K2_s": {"300 K": 9.0, "600 K": null, "900 K": 61}, "doping_at_that_power_factor_per_cm3": {"300 K": 9e+20, "600 K": null, "900 K": 1e+21}, "seebeck_coefficient_at_that_power_factor_microvolt_per_K": {"300 K": -47, "600 K": null, "900 K": -117}, "with_a_coefficient_of_at_least_100_microvolt_per_K": {"highest_power_factor_over_relaxation_time_1e10_W_per_m_K2_s": {"300 K": 2.4, "600 K": null}, "doping_at_that_power_factor_per_cm3": {"300 K": 2e+19, "600 K": null}, "seebeck_coefficient_at_that_power_factor_microvolt_per_K": {"300 K": -131, "600 K": null}}, "gap_of_these_bands_eV": 5.61}, "structure": {"cell": {"a": 5.656}, "sites": [["Cs", "1a", 0, 0, 0], ["Ca", "1b", 0.5, 0.5, 0.5], ["Br", "3c", 0, 0.5, 0.5]], "relaxed_in": "r²SCAN+rVV10", "starting_structure": "a calculated one from the Materials Project"}, "ground_state": {"method": "r²SCAN+rVV10", "program": "dft", "energy_above_hull_meV_per_atom": 0, "magnetic_order": "none"}, "notes_on_the_results": {"notes": ["HSE06's levels were calculated at every k-point. A rough fit to them, from r²SCAN's bands, served only to choose the first of those k-points.", "The bands have a gap of 5.61 eV, against a gap of 5.19 eV in r²SCAN with spin–orbit coupling.", "Within 0.3 eV of their bottom, the conduction bands have minima at Γ (one valley).", "The sums count the calculated bands' states within 1.2 eV of the band edges, with BoltzTraP2's limit on the Fermi function's argument (fd._FD_XMAX) set to 60. For the second set, our script finds the mean squared velocity at each energy in bins of 0.005 meV, on up to eight randomly shifted k-meshes.", "BoltzTraP2 interpolated the bands from 68 k-points that symmetry leaves distinct, and misses further points near the edges by about 2 meV. As a check, the sums were repeated with those further points in the interpolation, with other random shifts. That changes the given tables of Seebeck coefficients and conductivities by 1% or less, with a coefficient's size taken as at least 86 μV/K and at most 500. Any that it changes by over 10%, or doesn't give, is null, as is an axis's coefficient wherever its conductivity is. So is any mass or power factor that rests on one, or itself changes by over 10%, or whose best doping isn't settled.", "A Seebeck coefficient is also null where the Fermi level would lie over 0.5 eV beyond the gap, which wasn't calculated.", "The highest power factor is sought among the dopings of 10¹⁷ to 10²¹ per cm³ that give the coefficient the carriers' own sign, and leave the Fermi level within 0.5 eV of the gap. At 300 and 900 K it is still rising at one of those limits. At 300 K its coefficient is under 100 μV/K in size, so the carriers' own conduction of heat would leave a poor thermoelectric."]}, "run_times": {"this_property": ["r²SCAN single point, 2 runs (5 atoms): 4 s (54 k-points) and 7 s (256 k-points) on 4 vCPUs (AMD EPYC).", "r²SCAN single point with band energies, 2 runs (5 atoms, 54 k-points): 5 s (bands at 10 k-points) and 7 s (bands at 36 k-points) on 4 vCPUs (AMD EPYC).", "r²SCAN+SOC single point with band energies, 4 runs (5 atoms, 54 k-points): from 9 s (bands at 19 k-points) to 12 s (bands at 22 k-points) on 4 vCPUs (Intel Xeon), summing to 40 s.", "r²SCAN+SOC single point with band energies (5 atoms, 54 k-points, bands at 99 k-points): 16 s on 16 vCPUs (AMD EPYC).", "Gaussian-process model of a hybrid's correction to the bands, 5 runs: 1 to 2 s each on 4 vCPUs (AMD EPYC), summing to 6 s.", "HSE06+SOC single point with band energies, 4 runs (5 atoms, 32 k-points, light settings): from 34 s (bands at 20 k-points) to 44 s (bands at 28 k-points) on 16 vCPUs, summing to 2.6 min.", "HSE06+SOC single point with band energies, 2 runs (5 atoms, 32 k-points, light settings): 45 s (bands at 4 k-points) and 3.7 min (bands at 115 k-points) on 16 vCPUs (Intel Xeon).", "BoltzTraP2, band interpolation and Boltzmann transport, 2 runs (5 atoms, 12 bands): 22 s (108 irreducible k-points) and 27 s (68 irreducible k-points) on 4 vCPUs (AMD EPYC).", "BoltzTraP2, band interpolation and search for valleys (5 atoms, 12 bands, 68 irreducible k-points): 4 s on 4 vCPUs (AMD EPYC).", "Together these used 2.1 vCPU-hours."]}}